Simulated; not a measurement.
{"formula": "Mg2Ni2Zn", "space_group": "P4/mbm", "property": "relaxed structure and formation energy", "method": {"name": "r²SCAN", "program": "dft", "known_error": "On alloys and other crystals with few anions or none in our tests, it missed measured formation enthalpies by 0.05 eV per atom and volumes by 1.5% on average. Its competing phases and elements may have used any of our builds. Put on one zero, their energies agreed within 0.13 meV per atom in nine of ten, but about one magnetic run in fifty ended in another state."}, "notes": ["A learned potential took the relaxation's first steps, and DFT finished it. No distortion of lower symmetry was looked for, except any that an order of spins or orbitals brings, so the crystal may be unstable against one.", "The hull is built from a list of measured and predicted phases of these elements, in the same method. Most of those were relaxed by a learned potential and then loosely by DFT, which in a few left the potential's cell as it was.", "In our tests the cohesive energies of 22 transition metals missed by 0.4 eV per atom on average, and a compound carries its elements' errors in proportion.", "The states at the Fermi level are averaged over about 0.1 eV.", "The formation energy is relative to hcp Mg, ferromagnetic fcc Ni and hcp Zn.", "Our list of phases has no other structure of this formula, so none was compared."], "values": {"formation_energy_eV_per_atom": -0.14, "energy_above_hull_meV_per_atom": 73, "cohesive_energy_eV_per_atom": 2.98, "band_gap_eV": 0.0, "states_at_fermi_level_per_eV_per_atom": 0.63, "unenhanced_sommerfeld_coefficient_mJ_per_K2_per_mol_of_atoms": 1.48, "density_g_per_cm3": 5.2, "volume_Å3_per_atom": 14.79, "magnetic_order": "none", "dimensions_of_bonding": 3, "is_polar": false, "nearest_neighbours_Å": {"Ni–Ni": 2.3, "Ni–Zn": 2.37, "Mg–Ni": 2.62}, "neighbours": {"Mg": "6 Ni (2 at 2.62 and 4 at 2.73 Å), 5 Mg (1 at 2.92 and 4 at 3.20 Å) and 4 Zn at 3.02 Å", "Ni": "1 Ni at 2.30 Å, 2 Zn at 2.37 Å and 6 Mg (2 at 2.62 and 4 at 2.73 Å)", "Zn": "4 Ni at 2.37 Å and 8 Mg at 3.02 Å [cuboctahedron]"}, "shortest_distances_of_other_pairs_Å": {"Zn–Zn": 3.99}, "lowest_mixture_of_other_formulas": [{"formula": "Mg3Ni2Zn", "space_group": "Fd-3m", "share_of_atoms": 0.4, "formation_energy_eV_per_atom": -0.191, "structure_is_by_analogy": true}, {"formula": "MgNiZn", "space_group": "Imma", "share_of_atoms": 0.4, "formation_energy_eV_per_atom": -0.257, "structure_is_by_analogy": true}, {"formula": "MgNi2", "space_group": "P6_3/mmc", "share_of_atoms": 0.2, "formation_energy_eV_per_atom": -0.167, "structure_is_from": "the Materials Project"}], "energy_above_that_mixture_meV_per_atom": 73}, "structure": {"cell": {"a": 6.086, "c": 3.993}, "sites": [["Mg", "4g", 0.1695, 0.6695, 0], ["Ni", "4h", 0.3666, 0.8666, 0.5], ["Zn", "2b", 0, 0, 0.5]], "relaxed_in": "r²SCAN", "before_relaxation": {"source": "a calculated one from the Alexandria database", "space_group": "P4/mbm", "cell": {"a": 6.18, "c": 4.002}, "sites": [["Mg", "4g", 0.1692, 0.6692, 0], ["Ni", "4h", 0.3669, 0.8669, 0.5], ["Zn", "2b", 0, 0, 0.5]]}}, "notes_on_the_results": {"notes": ["No lower state came from starting with parallel or opposed spins. The first, coarse run had moments, which died in the relaxation."]}, "run_times": {"relaxation_and_ground_state": ["The learned potential PET-OMat, first guess at the structure, which DFT may not use (10 atoms): 10 s on 4 vCPUs (Intel Xeon).", "r²SCAN single point, 10 runs: from 7 s (10 atoms, 192 k-points, spin-polarised, light settings) to 19 s (20 atoms, 96 k-points, spin-polarised, light settings) on 4 vCPUs, summing to 1.8 min.", "r²SCAN single point (20 atoms, 96 k-points, spin-polarised, light settings): 9 s on 16 vCPUs (Intel Xeon).", "r²SCAN relaxation, 3 runs (10 atoms): from 12 s to 15 s (both of those: 250 k-points, spin-polarised, 8 steps) on 16 vCPUs (Intel Xeon), summing to 39 s.", "r²SCAN single point with band energies (10 atoms, 300 k-points, bands at 163 k-points): 11 s on 16 vCPUs (Intel Xeon).", "Together these used 24 vCPU-minutes."]}}